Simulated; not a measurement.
{"formula": "MnAu8Zn2", "space_group": "C2/m", "property": "Mössbauer parameters", "of": {"nucleus": "197Au"}, "method": {"name": "r²SCAN", "program": "dft", "known_error": "Those of linear gold(I) were 11 to 38% too small, and those of square-planar gold(III) up to 1.9 mm/s off, most of all where the measured one is near zero. These runs use the DFT code's usual PAW data, as the ground state did."}, "notes": ["The hyperfine field rests on the calculated magnetic order, leaves out its orbital and dipolar parts, which can be as large, and isn't given as a value. It has hardly been tested at this nucleus, and may be several times off.", "Spin–orbit coupling is left out, which can move the gradients at and beside Au. In our tests it moved some heavy elements' by next to nothing, and Bi's in Bi₂Se₃ by over half.", "The gradients are those of the magnetic state, whose order, uneven filling of the orbitals or slight distortion can give a site a gradient or an asymmetry that the structure's symmetry forbids.", "Where the asymmetry is near 1, the signs and Vzz's axis say little.", "The remaining notes are on the crystal's structure and ground state.", "r²SCAN can give a metal moments that are too large, or that the real one lacks, and can choose the wrong order."], "caution": "Some of these results are doubtful; see the notes after them.", "structure": {"cell": {"a": 14.457, "b": 4.086, "c": 6.602, "beta": 109.47}, "sites": [["Mn", "2a", 0, 0, 0], ["Au", "4i", 0.1038, 0, 0.4569], ["Au", "4i", 0.1771, 0, 0.9205], ["Au", "4i", 0.3528, 0, 0.794], ["Au", "4i", 0.4595, 0, 0.2678], ["Zn", "4i", 0.2815, 0, 0.3458]], "relaxed_in": "r²SCAN", "starting_structure": "a calculated one from the Alexandria database"}, "values": {"sites": {"Au1": {"isomer_shift_mm_per_s": null, "quadrupole_splitting_mm_per_s": 0.94, "Vzz_1e21_V_per_m2": 8.83, "asymmetry": 0.08, "Vzz_axis": "at 56° to its shortest bond (to Zn)", "contact_hyperfine_field_T": null}, "Au2": {"isomer_shift_mm_per_s": null, "quadrupole_splitting_mm_per_s": 0.19, "Vzz_1e21_V_per_m2": 1.72, "asymmetry": 0.46, "Vzz_axis": "along its bonds to Au and Mn", "contact_hyperfine_field_T": null}, "Au3": {"isomer_shift_mm_per_s": null, "quadrupole_splitting_mm_per_s": 1.35, "Vzz_1e21_V_per_m2": 11.6, "asymmetry": 0.79, "Vzz_axis": "at 51° to its shortest bond (to Zn)", "contact_hyperfine_field_T": null}, "Au4": {"isomer_shift_mm_per_s": null, "quadrupole_splitting_mm_per_s": 0.5, "Vzz_1e21_V_per_m2": 4.23, "asymmetry": 0.89, "Vzz_axis": "at 43° to its shortest bond (to Zn)", "contact_hyperfine_field_T": null}}}, "ground_state": {"method": "r²SCAN", "program": "dft", "energy_above_hull_meV_per_atom": 9, "magnetic_order": "ferromagnetic"}, "notes_on_the_results": {"notes": ["The parameters are for atoms at rest. Velocities are for the γ ray of 77.3 keV. The splitting has the sign of eQVzz, for the ground level's tabulated quadrupole moment Q of +547 mb (Stone, IAEA, INDC(NDS)-0833, 2021). A site's number counts its element's sites in the structure's order.", "At Au1 the isomer shift comes out as +0.81 mm/s.", "At Au1 the calculation gives a contact hyperfine field of −17.5 T, counted as positive along the crystal's net spin moment.", "At Au2 the isomer shift comes out as +0.66 mm/s.", "At Au2, a coarser mesh of k-points changes the quadrupole splitting by 0.04 mm/s.", "At Au2 the calculation gives a contact hyperfine field of −36.1 T, counted as positive along the crystal's net spin moment.", "At Au3 the isomer shift comes out as +0.89 mm/s.", "At Au3 the calculation gives a contact hyperfine field of −37.2 T, counted as positive along the crystal's net spin moment.", "At Au4 the isomer shift comes out as +0.58 mm/s.", "At Au4 the calculation gives a contact hyperfine field of −50.1 T, counted as positive along the crystal's net spin moment.", "By Löwdin's projections in the DFT code, Au1's d orbitals hold 9.77 electrons, and dxy + dx²−y² − (dxz + dyz)/2 − dz² is −0.01, with z along the axis of Vzz; Au3's d orbitals hold 9.77 electrons, and dxy + dx²−y² − (dxz + dyz)/2 − dz² is −0.01, with z along the axis of Vzz; Au4's d orbitals hold 9.76 electrons, and dxy + dx²−y² − (dxz + dyz)/2 − dz² is −0.01, with z along the axis of Vzz. These counts move charge from anions to cations, so they compare only between sites with like neighbours, and to about 0.03 electron. A positive imbalance makes Vzz more positive, but uneven p orbitals, which aren't counted, often outweigh it.", "The isomer shift is against a source in Pt, from the density at the nucleus by a straight line that is fitted to the measured shifts of 12 sites. It misses those by nearly a fifth of their range, so the shift isn't given as a value."]}, "run_times": {"this_property": ["r²SCAN single point with electric field gradients (11 atoms, 1,024 k-points, spin-polarised): 71 s on 16 vCPUs (Intel Xeon).", "r²SCAN single point with electric field gradients on a coarser k-mesh as a check (11 atoms, 512 k-points, spin-polarised): 30 s on 16 vCPUs (Intel Xeon).", "r²SCAN single point (11 atoms, 576 k-points, spin-polarised): 98 s on 16 vCPUs (AMD EPYC).", "Together these used 53 vCPU-minutes."]}}